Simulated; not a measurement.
{"formula": "K2PuW3O12", "space_group": "R-3m", "property": "magnetic ground state among collinear orders", "method": {"name": "r²SCAN+U (U = 1 eV on Pu and 3 eV on W)", "program": "dft", "known_error": "Our tests don't give its error for the magnetic order of a compound of Np or Pu, and it can choose the wrong order, or give one to a crystal that really has none."}, "notes": ["The moments are spins alone, and a site's is that within a sphere whose radius is about 0.4 of its atom's shortest bond.", "The values with spin–orbit coupling rest on a further run, with no atom moved and the spins started along c. All the others leave it out. A small change in an actinide's spin doesn't show that the coupling matters little.", "The moments on plutonium are the spins alone, without the orbital moment, which opposes the spin and is usually as large or larger. The real moments on plutonium, and their order, may be quite different, or they may vanish.", "With spin–orbit coupling a gap in r²SCAN+U is usually too narrow, so it needn't be nearer the real one than the gap without."], "caution": "Some of these results are doubtful; see the notes after them.", "values": {"magnetic_order": "antiferromagnetic", "kind_of_order_is_decided_in_this_method": true, "net_moment_μB_per_formula_unit": 0.0, "site_moments_μB": {"Pu": [3.52, -3.52]}, "with_spin_orbit": {"sizes_of_spin_moments_μB": {"Pu": 3.35}}, "without_it_on_the_same_k_points": {"sizes_of_spin_moments_μB": {"Pu": 3.52}}, "list_of_orders": [{"order": "the ground state's order (spins opposed in none of the Pu–Pu pairs at 7.35 Å, none at 7.39 Å and all at 7.47 Å)", "energy_meV_per_magnetic_atom": -1.5}, {"order": "spins opposed in all of the Pu–Pu pairs at 7.35 Å, half at 7.39 Å and all at 7.47 Å", "energy_meV_per_magnetic_atom": -1.3}, {"order": "spins opposed in none of the Pu–Pu pairs at 7.35 Å, all at 7.39 Å and all at 7.47 Å", "energy_meV_per_magnetic_atom": -1.1}, {"order": "spins opposed in none of the Pu–Pu pairs at 7.35 Å, all at 7.39 Å and none at 7.47 Å", "energy_meV_per_magnetic_atom": -0.8}, {"order": "parallel spins", "energy_meV_per_magnetic_atom": 0}]}, "structure": {"cell": {"a": 7.378, "c": 18.616}, "sites": [["K", "6c", 0, 0, 0.3441], ["Pu", "3a", 0, 0, 0], ["W", "9d", 0.5, 0, 0.5], ["O", "18h", 0.1207, 0.8793, 0.1784], ["O", "18h", 0.1442, 0.8558, 0.9336]], "relaxed_in": "r²SCAN+U (U = 1 eV on Pu and 3 eV on W)", "starting_structure": "a calculated one from the Alexandria database"}, "ground_state": {"method": "r²SCAN+U", "program": "dft", "energy_above_hull_meV_per_atom": 80}, "notes_on_the_results": {"notes": ["By their coarse meshes of k-points, the list's energies can be several meV off.", "Spins are parallel out to 7.38 Å, and opposed in all of the Pu–Pu pairs at 7.53 Å and in all at 10.54 Å. The spins form alternating (001) layers, 6.2 Å apart. With its spins parallel, the net moment is 4.00 μB per formula unit, which counts the spin outside the spheres too. The spins lie 7.4 Å or more apart and hardly couple, so they would be paramagnetic at all but the lowest temperatures.", "This is the lowest state found from six collinear starts. The list's distances and energies, per Pu, are from rougher runs with fewer k-points, on the structure relaxed from parallel spins. With the full k-points, and relaxed only where that promised a gain, this state lies 1.6 meV per Pu below parallel spins. Relaxing this order promised next to no gain, so its structure is the one to which the parallel start relaxed. The list leaves out further states, from −0.4 up.", "An order of the f orbitals strains the crystal by up to 1.0% and shifts atoms by up to 0.10 Å, which is averaged out in the structure that is given.", "The electrons with a U may settle in several states, and this is the lowest that a search found in this cell. The orbitals with a U have less symmetry than the starting structure, and the atoms were free to follow. An order of f orbitals can distort a crystal far more here than it really does. A run that starts from free atoms' orbitals, with high parallel spins, ends instead in another insulating state. That lies 8 meV per atom above the lowest state that a search of the orbitals finds, with both on a starting guess that a learned potential had relaxed and DFT hadn't.", "The ground state's band edges weren't searched for again with spin–orbit coupling, so its gap with that may be too wide."]}}